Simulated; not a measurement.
{"step": "Ta(N(CH3)2)2N* + H* → Ta(N(CH3)2)N* + HN(CH3)2*", "face": "ε-TaN(10-11)", "about": "Part of a network of reactions for the thermal atomic layer deposition of TaN on itself. The slab was cut from the crystal at rev-vdW-DF2's lattice (a = 5.210, c = 2.913 Å), and is 9.2 Å thick, with its lowest 58% of atoms held and N outermost. In rev-vdW-DF2 it had the lowest surface energy of 12 endings with the film's own formula, of 4 low-index faces that aren't polar, each in its smallest cell. In rev-vdW-DF2's tests of this slab with Cl, CO and an adatom, a finer k-mesh than the energies' moved an energy of adsorption by up to 0.02 eV (0.7%), a wider cell (where the site was the same) by 0.006 eV (0.3%), and more held layers by 0.03 eV (1.1%), where the percentages are of those energies' mean size. Vibrations are taken on a rigid slab, so by the reduced mass the stretch of a bond to one of its N, other than H's, can be a quarter or more too low. The film is taken to be this form of the crystal, though it may grow in another, or be amorphous.", "method": "Plane-wave PAW DFT in our DFT code. rev-vdW-DF2 made the structures and vibrations, from starts that learned potentials proposed, and r²SCAN+rVV10, optB88-vdW and RPBE are single points on those structures. optB88-vdW is close kin to rev-vdW-DF2, so their agreement shows little, and RPBE has no dispersion, so it binds large fragments too weakly. A star marks what is adsorbed. Each fragment is alone in its cell on a clean face, where a film that grows is crowded and rough. Energies are electronic, with no zero-point energy unless they say so. The slab is Ta48N48, with its lowest 56 atoms held, in a cell of 1.12 nm² by 27.5 Å, with a dipole correction. Its k-mesh is 2×2 shifted for structures and 3×3 shifted for energies, which are extrapolated from a Gaussian smearing of 0.2 eV. Each energy had a search for lower electronic states. rev-vdW-DF2's also tested for a magnet, and the other methods have spin only where it found one. Wavenumbers are with the slab held still, so by the reduced mass the stretch of a bond to one of its atoms is too low, by up to about half where that atom is much the lighter. Reactants and products are each at their lowest found, and apart, from runs that aren't among those timed here. Atoms count as bonded within 1.22 times the sum of their covalent radii plus 0.1 Å, and hollows of different stacking aren't told apart.", "search": "The learned potential PET-MAD began 36 scans and 80 guesses with the bonds half made, and refined the lowest. Another learned potential climbed from 32 copies of the lowest tops. DFT tried 2 of the lowest paths, and a lower one may exist. Moves between sites and conformers are taken to be faster than the step. One calculator jumped between all these structures, which is the likely cause of any warning on its trajectory's energy.", "known_errors": ["Against 15 barriers of small molecules on Ru, Rh, Ir and NiAl, derived from measurements (three are those of functionals that match molecular beams, one of them RPBE), the mean absolute error was 0.41 eV (46% of the mean size) in rev-vdW-DF2, 0.50 (55%) in r²SCAN+rVV10, 0.35 (39%) in optB88-vdW and 0.16 (18%) in RPBE. On average rev-vdW-DF2 put the 7 from the gas 0.56 eV (77%) too low, the 5 splittings on the surface 0.29 eV (31%) too low and the 3 recombinations 0.28 eV (22%) too high. In rev-vdW-DF2, 29 differences between them of over 0.2 eV (0.87 on average) were 58% off, and 86% had the right sign. So rev-vdW-DF2 missed our pass mark (0.2 eV and 25%, with differences under 50% off and 85% right in sign). RPBE met it. Trends between faces are barely tested. No measured case had a halogen, a precursor or a large ligand, or was on Mo or a silicide.", "In all 26 whole reactions that were checked against tabulated enthalpies (of metal halides, carbonyls and RuO₄), all four methods put the way from the gaseous precursor to the film too far uphill, by a mean 1.6 to 1.9 eV a molecule (47% to 57% of the mean size). Their spread doesn't show this error, and how it's shared among the steps is unknown.", "A random 162 steps were searched again on PET-MAD alone, about three times as hard and from another seed. In rev-vdW-DF2 its top was over 0.1 eV lower (about 14% of a typical barrier) in 24, and that much higher in 11. Only 10 of the lower ones were converged saddles that lead to the products, and those were at most 0.5 eV lower.", "As a test of the program alone, VASP made r²SCAN+rVV10 single points on the same structures for 1099 steps of smaller fragments without spin. Its barriers differed from our DFT code's by a mean 0.004 eV (0.6% of their mean size), and by at most 0.03."], "outcome": "The top is a saddle that was converged on DFT's forces, with a negative curvature along its mode. DFT relaxations from its two sides gave the structures before and after it. Those could stop at 0.05 eV/Å, so either may be a shelf and no true minimum. It's the highest point of a path of several stages, not all of which DFT followed.", "top_above_the_reactants_eV": {"rev-vdW-DF2": 2.26, "r²SCAN+rVV10": 2.39, "optB88-vdW": 2.29, "RPBE": 2.1, "range": "0.29 eV, 13% of their mean size (0.13 eV without RPBE)"}, "reaction_energy_eV": {"rev-vdW-DF2": 1.24, "r²SCAN+rVV10": 1.36, "optB88-vdW": 1.33, "RPBE": 0.91, "range": "0.45 eV, 37% of their mean size (0.12 eV without RPBE)", "signs": "agree"}, "rates": {"about": "By transition-state theory, at kT/h over the highest in free energy of the top and the two sides, with no tunnelling, diffusion or count of equivalent paths. Where two fragments meet, a constant is per site, and is to be multiplied by both coverages. The adsorbate's atoms vibrate harmonically on a rigid slab, with imaginary modes and those under 50 cm⁻¹ raised to that, which understates the entropy of what is loosely bound.", "°C": [200, 300, 400], "forward": {"rev-vdW-DF2_zero_point_change_to_the_top_eV": 0.09, "rev-vdW-DF2_prefactor_over_the_top_at_300_°C_per_s": "3.5e+13", "log10_rate_constant_per_s": {"rev-vdW-DF2": [-11.5, -7.1, -4.0], "r²SCAN+rVV10": [-12.9, -8.3, -5.0], "optB88-vdW": [-11.8, -7.3, -4.2], "RPBE": [-9.8, -5.7, -2.8], "range": [3.1, 2.6, 2.2], "range_without_RPBE": [1.4, 1.2, 1.0]}}, "backward": {"rev-vdW-DF2_zero_point_change_to_the_top_eV": -0.06, "rev-vdW-DF2_prefactor_over_the_top_at_300_°C_per_s": "3.0e+12", "log10_rate_constant_per_s": {"rev-vdW-DF2": [2.2, 4.0, 5.3], "r²SCAN+rVV10": [2.0, 3.8, 5.2], "optB88-vdW": [2.8, 4.5, 5.7], "RPBE": [0.4, 2.6, 4.1], "range": [2.4, 1.9, 1.6], "range_without_RPBE": [0.8, 0.7, 0.5]}}}, "in_rev-vdW-DF2": {"apart": {"Ta(N(CH3)2)2N*": "Ta to 1 N and 4 Ta; N to 1 Ta; N to 2 Ta", "H*": "H to 2 Ta", "Ta(N(CH3)2)N*": "Ta to 2 N and 4 Ta; N to 2 Ta", "HN(CH3)2*": "N to 1 Ta"}, "along_the_path": {"before": {"eV_against_the_top_on_the_structures_mesh": -0.13, "parting_Ta1–N6_Å": 2.38, "forming_N6–H21_Å": 1.09, "bonded": "Ta to 1 N and 4 Ta; N to 1 Ta; N to 2 Ta; H to 1 Ta"}, "top": {"eV_against_the_top_on_the_structures_mesh": 0.0, "parting_Ta1–N6_Å": 2.83, "forming_N6–H21_Å": 1.05, "bonded": "Ta to 1 N and 4 Ta; N to 1 Ta; N to 2 Ta"}, "after": {"eV_against_the_top_on_the_structures_mesh": -0.37, "parting_Ta1–N6_Å": 3.65, "forming_N6–H21_Å": 1.04, "bonded": "Ta to 1 N and 4 Ta; N to 1 Ta; N to 2 Ta"}}, "at_the_top": {"bonds_to_the_slab_Å": {"Ta1–N(s)": [2.19], "Ta1–Ta(s)": [2.71, 3.04, 3.17, 3.26], "N6–Ta(s)": [2.49], "N20–Ta(s)": [2.08, 2.29]}, "own_bonds_Å": {"C2–N6": 1.48, "N6–C7": 1.48, "Ta1–N15": 2.0, "C11–N15": 1.45, "N15–C16": 1.46, "Ta1–N20": 1.89}, "bader_charge_e": -0.41, "bader_charges_e": {"Ta1": 1.57, "C2": 0.28, "N6": -1.08, "C7": 0.28, "C11": 0.32, "N15": -1.13, "C16": 0.32, "N20": -1.46}, "work_function_eV": {"clean": 4.28, "with_it": 3.11}, "d_band_centre_of_the_bonded_atoms_when_clean_eV": 0.9, "largest_move_of_a_slab_atom_Å": 0.23, "wavenumbers_cm-1": "179i 60 67 71 84 92 95 112 132 152 161 188 207 209 210 235 239 294 301 345 411 496 529 739 855 941 989 1017 1034 1041 1057 1103 1113 1127 1189 1230 1233 1349 1376 1387 1406 1407 1421 1425 1430 1438 1439 1442 1450 1451 2845 2884 2899 2904 2916 2930 2932 2968 2972 2988 3004 3028 3034", "structure_Å": "Ta1 0.00 0.00 1.25; C2 -2.31 -2.17 2.51; H3 -3.09 -2.20 1.74; H4 -2.58 -2.86 3.32; H5 -2.24 -1.15 2.91; N6 -1.02 -2.56 1.90; C7 0.06 -2.78 2.90; H8 0.32 -1.83 3.39; H9 -0.28 -3.49 3.68; H10 0.94 -3.19 2.39; C11 2.83 0.31 2.53; H12 3.01 -0.58 1.91; H13 3.09 0.06 3.58; H14 3.50 1.12 2.21; N15 1.44 0.72 2.44; C16 1.19 1.94 3.21; H17 1.44 1.77 4.28; H18 0.14 2.24 3.14; H19 1.81 2.77 2.83; N20 -1.36 1.25 0.87; H21 -1.18 -3.51 1.47; Ta(s) 0.86 0.13 -1.32; Ta(s) -2.58 0.17 -0.73; Ta(s) -0.53 2.63 -0.44; Ta(s) -0.49 -2.42 -0.52; N(s) 1.23 -1.42 0.14"}}, "run_times": ["a search for a fragment's poses with the learned potential PET-MAD (116 atoms): 1,032 s on 16 vCPUs (AMD EPYC).", "a search for a step's saddles with the learned potential PET-MAD (117 atoms): 3,764 s on 16 vCPUs (AMD EPYC).", "rev-vdW-DF2 search for a saddle and its ends in our DFT code, with the learned potential PET-MAD choosing the steps (117 atoms): 1,836 s on 16 vCPUs (AMD EPYC).", "rev-vdW-DF2 relaxation of a slab in our DFT code (96 atoms): 72 s on 16 vCPUs (AMD EPYC).", "rev-vdW-DF2 single point on a slab in our DFT code, with a search for lower electronic states, 3 runs (96 to 117 atoms): 88 to 1,215 s each on 16 vCPUs (AMD EPYC, Intel Xeon).", "r²SCAN+rVV10 single point on a slab in our DFT code, with a search for lower electronic states, 2 runs (96 to 117 atoms): 280 to 622 s each on 16 vCPUs (AMD EPYC, Intel Xeon).", "optB88-vdW single point on a slab in our DFT code, with a search for lower electronic states, 2 runs (96 to 117 atoms): 127 to 128 s each on 16 vCPUs (AMD EPYC, Intel Xeon).", "RPBE single point on a slab in our DFT code, with a search for lower electronic states, 2 runs (96 to 117 atoms): 88 to 103 s each on 16 vCPUs (AMD EPYC, Intel Xeon).", "searches for saddles and their ends with a learned potential, and not DFT (117 atoms): 35 s on one shared H100.", "rev-vdW-DF2 force constants of an adsorbate by finite differences in our DFT code, 4 runs (117 atoms): 934 to 4,206 s each on 16 vCPUs (AMD EPYC, Intel Xeon)."]}